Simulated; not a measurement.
{"formula": "BaSnSe2F", "space_group": "P4/nmm", "property": "electric field gradients and quadrupole couplings", "method": {"name": "r²SCAN+rVV10", "program": "dft", "known_error": "In our tests on 74 crystals, 83 quadrupole couplings of various elements lay typically 10% from the measured ones, and within 25% four times in five, though small ones can be far off."}, "notes": ["The gradients are for atoms at rest. Vzz is the tensor's principal value of largest size. A coupling is the size of eQVzz/h, for the isotope's tabulated quadrupole moment Q (Stone, IAEA, INDC(NDS)-0833, 2021). A site's number counts its element's sites in the structure's order.", "Spin–orbit coupling is left out, which can move the gradients at and beside Sn. In our tests it moved some heavy elements' by next to nothing, and Bi's in Bi₂Se₃ by over half."], "caution": "Some of these results are doubtful; see the notes after them.", "structure": {"origin_choice": 2, "cell": {"a": 4.201, "c": 14.251}, "sites": [["Ba", "2c", 0.25, 0.25, 0.1104], ["Sn", "2c", 0.25, 0.25, 0.6098], ["Se", "2c", 0.25, 0.25, 0.3985], ["Se", "2c", 0.25, 0.25, 0.7888], ["F", "2a", 0.75, 0.25, 0]], "relaxed_in": "r²SCAN+rVV10", "starting_structure": "a calculated one from the Alexandria database"}, "values": {"sites": {"Ba": {"Vzz_1e21_V_per_m2": 1.73, "asymmetry": 0.0, "Vzz_axis": "along c", "isotope": "137Ba", "quadrupole_coupling_size_MHz": 9.88, "highest_NQR_line_MHz": 4.94}, "Sn": {"Vzz_1e21_V_per_m2": -19.4, "asymmetry": 0.0}, "Se1": {"Vzz_1e21_V_per_m2": -16.5, "asymmetry": 0.0}, "Se2": {"Vzz_1e21_V_per_m2": 28.5, "asymmetry": 0.0}, "F": {"Vzz_1e21_V_per_m2": 1.06, "asymmetry": 0.0}}}, "ground_state": {"method": "r²SCAN+rVV10", "program": "dft", "energy_above_hull_meV_per_atom": 106, "magnetic_order": "none"}, "notes_on_the_results": {"notes": ["At Sn, Se1, Se2 and F, a coarser mesh of k-points may change the gradient by up to a quarter, or by 0.04 × 10²¹ V/m² where it is small."]}, "run_times": {"this_property": ["r²SCAN+rVV10 single point with electric field gradients, 2 runs (10 atoms): 11 s (1,568 k-points) and 11 s (726 k-points) on 16 vCPUs (AMD EPYC)."]}}